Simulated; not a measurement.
{"formula": "CsRbCdCl4", "space_group": "I4mm", "property": "effective masses", "method": {"name": "r²SCAN+rVV10 without spin–orbit coupling or phonons, as the bare bands' conductivity masses, averaged over each edge's carriers at 300 K", "program": "The DFT code and BoltzTraP2 26.3.1", "known_error": "In our tests against HSE06 with spin–orbit coupling, r²SCAN's mean masses were 8% off for the electrons of 12 semiconductors and 13% off for the holes of nine, which were mostly too light."}, "notes": ["A carrier's mass is the harmonic mean over directions.", "The distance to the next band is the least at one k-point, among the states within 0.1 eV of the edge.", "Coordinates of k are in the reciprocal axes of the conventional cell.", "The remaining notes are on the crystal's structure and ground state.", "The gap of a halide in r²SCAN+rVV10 is typically 25 to 35% too narrow, by our tests."], "structure": {"cell": {"a": 5.2, "c": 16.507}, "sites": [["Cs", "2a", 0, 0, 0], ["Rb", "2a", 0, 0, 0.2811], ["Cd", "2a", 0, 0, 0.6405], ["Cl", "2a", 0, 0, 0.4825], ["Cl", "2a", 0, 0, 0.798], ["Cl", "4b", 0, 0.5, 0.1452]], "relaxed_in": "r²SCAN+rVV10", "starting_structure": "a calculated one from the Alexandria database"}, "values": {"electron_mass_mₑ": 0.51, "electron_masses_by_direction_mₑ": {"in the ab plane": 0.42, "along c": 0.9}, "electron_density_of_states_mass_mₑ": 0.52, "effective_density_of_conduction_states_at_300_K_per_cm3": 9.5e+18, "conduction_bottom_at": "Γ", "distance_to_the_next_conduction_band_eV": 2.0, "hole_mass_mₑ": 1.7, "hole_masses_by_direction_mₑ": {"in the ab plane": 1.2, "along c": 20}, "hole_density_of_states_mass_mₑ": 3.9, "effective_density_of_valence_states_at_300_K_per_cm3": 1.9e+20, "valence_top_at": "zone-boundary point k = (0.5, 0.5, 0.5)", "distance_to_the_next_valence_band_eV": 0.0}, "ground_state": {"method": "r²SCAN+rVV10", "program": "dft", "energy_above_hull_meV_per_atom": 14, "magnetic_order": "none"}, "run_times": {"this_property": ["r²SCAN+rVV10 single point with band energies, 3 runs (7 atoms, 36 k-points): from 5 s (bands at 1 k-point) to 8 s (bands at 75 k-points) on 4 vCPUs (AMD EPYC), summing to 21 s.", "r²SCAN+rVV10 single point with band energies, 4 runs (7 atoms, 36 k-points): from 6 s (bands at 256 k-points) to 18 s (bands at 320 k-points) on 16 vCPUs, summing to 40 s.", "BoltzTraP2, band interpolation and Boltzmann transport (7 atoms, 6 bands, 497 irreducible k-points): 13 s on 4 vCPUs (Intel Xeon).", "Together these used 13 vCPU-minutes."]}}